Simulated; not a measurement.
{"formula": "CsKPdH4", "space_group": "I-4m2", "property": "band gap", "method": {"name": "HSE06, without phonons or spin–orbit coupling, but for the values that name the coupling", "program": "dft", "known_error": "In our tests on nine compounds of Pd, Pt or Ir without moments, none an oxide, fluoride or chloride, HSE06 missed the measured gap by 0.3 eV on average, either way."}, "notes": ["Coordinates of k are in the reciprocal axes of the conventional cell."], "values": {"band_gap_eV": 3.68, "gap_type": "indirect", "valence_top_at": "zone-boundary point k = (0.5, 0.5, 0.5)", "conduction_bottom_at": "zone-boundary point k = (0, 0, 1)", "least_direct_gap_eV": 3.72, "least_direct_gap_at": "zone-boundary point k = (0, 0, 1)", "band_gap_with_spin_orbit_eV": 3.62}, "structure": {"cell": {"a": 6.139, "c": 8.233}, "sites": [["Cs", "2a", 0, 0, 0], ["K", "2b", 0, 0, 0.5], ["Pd", "2c", 0, 0.5, 0.25], ["H", "8h", 0.1898, 0.6898, 0.25]], "relaxed_in": "r²SCAN", "starting_structure": "a calculated one from the Open Quantum Materials Database"}, "ground_state": {"method": "r²SCAN", "program": "dft", "energy_above_hull_meV_per_atom": 26, "band_gap_eV": 2.84, "magnetic_order": "none"}, "notes_on_the_results": {"notes": ["The gap with spin–orbit coupling is HSE06's, less the 0.06 eV that the coupling takes from the gap in r²SCAN on this structure."]}, "run_times": {"this_property": ["HSE06 single point with band energies (7 atoms, 75 k-points, bands at 5 k-points): 27 s on 16 vCPUs (Intel Xeon).", "r²SCAN+SOC single point with band energies (7 atoms, 75 k-points, with a search for the band edges over many further k-points): 17 s on 16 vCPUs (Intel Xeon).", "Together these used 12 vCPU-minutes.", "Of these, the runs added for a study of the band edges with spin–orbit coupling (methods run: r²SCAN+SOC) used 4.5 vCPU-minutes.", "A calculation may also rest on runs that weren't added for it."]}}